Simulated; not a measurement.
{"formula": "BiTa7O19", "space_group": "P-6c2", "property": "Seebeck coefficient against doping and temperature", "of": {"carriers": "holes"}, "method": {"name": "Boltzmann equation at a constant relaxation time, on r²SCAN's bands with spin–orbit coupling", "program": "The DFT code and BoltzTraP2 26.3.1", "known_error": "In our only tests with gaps over 1 eV in r²SCAN, on three oxides and TiCoSb, whose gaps reach 2.2 eV, it fell short of all 14 measured coefficients, typically by a third. Our checks add no k-points between the lines that a note describes, so a value can occasionally be off by several times what they show, above all where many bands cross near an edge, as in a supercell."}, "notes": ["Each mass is that of one parabolic band with as many holes and the same conductivity or Seebeck coefficient.", "The values without an axis are for grains of all orientations side by side.", "While one sign of carrier conducts, the coefficient depends on how the relaxation time changes with energy, and not on its length. The second set of values has scattering in proportion to the density of states, which in doped crystals missed measurements by more, nearly always falling short, and sometimes had the wrong sign.", "Doping only moves the Fermi level in the static crystal's bands, which is crude at 10²¹ per cm³. Phonon drag and polarons are left out, and whether the crystal can be so doped or so heated isn't calculated.", "The remaining notes are on the crystal's structure and ground state.", "With spin–orbit coupling a gap in r²SCAN is usually too narrow, so it needn't be nearer the real one than the gap without."], "caution": "Some of these results are doubtful; see the notes after them.", "structure": {"cell": {"a": 6.226, "c": 20.055}, "sites": [["Bi", "2a", 0, 0, 0], ["Ta", "2c", "1/3", "2/3", 0], ["Ta", "12l", 0.0266, 0.3341, 0.1564], ["O", "4g", 0, 0, 0.134], ["O", "4h", "1/3", "2/3", 0.1669], ["O", "6k", 0.0437, 0.2922, 0.25], ["O", "12l", 0.0991, 0.3832, 0.0571], ["O", "12l", 0.4209, 0.0875, 0.6537]], "relaxed_in": "r²SCAN", "starting_structure": "a measured one from the Crystallography Open Database"}, "values": {"net_doping_per_cm3": [1e+18, 1e+19, 1e+20, 1e+21], "seebeck_coefficient_microvolt_per_K": {"300 K": [688, 490, 296, 110], "600 K": [752, 553, 355, 158], "900 K": [790, 591, 393, 196]}, "seebeck_coefficient_with_scattering_by_density_of_states_microvolt_per_K": {"300 K": [620, 423, 237, 90], "600 K": [713, 515, 318, 126], "900 K": [753, 555, 357, 160]}, "seebeck_coefficient_by_axis_microvolt_per_K": {"a": {"300 K": [681, 483, 288, 104], "600 K": [746, 548, 350, 153], "900 K": [787, 589, 390, 195]}, "c": {"300 K": [752, 554, null, null], "600 K": [null, null, null, null], "900 K": [null, null, null, null]}}, "conductivity_over_relaxation_time_1e18_per_ohm_m_s": {"300 K": [0.009, 0.09, 0.88, 8.0], "600 K": [0.0069, 0.069, 0.68, 6.1], "900 K": [0.0051, 0.051, 0.51, 4.6]}, "conductivity_over_relaxation_time_by_axis_1e18_per_ohm_m_s": {"a": {"300 K": [0.012, 0.12, 1.2, 10], "600 K": [0.0087, 0.087, 0.86, 7.5], "900 K": [0.0064, 0.064, 0.63, 5.6]}, "c": {"300 K": [0.003, 0.03, null, null], "600 K": [null, null, null, null], "900 K": [null, null, null, null]}}, "fermi_level_below_the_valence_band_top_eV": {"300 K": [-0.14, -0.08, -0.02, 0.07], "600 K": [-0.34, -0.22, -0.1, 0.04], "900 K": [-0.57, -0.39, -0.21, -0.01]}, "conductivity_mass_in_electron_masses": {"300 K": [3.1, 3.1, 3.2, 3.5], "600 K": [4.1, 4.1, 4.1, 4.7], "900 K": [5.5, 5.5, 5.5, 6.1]}, "seebeck_mass_in_electron_masses": {"300 K": [4.5, 4.5, 4.6, 4.0], "600 K": [3.7, 3.7, 3.7, 3.3], "900 K": [3.3, 3.3, 3.3, 3.1]}, "highest_power_factor_over_relaxation_time_1e10_W_per_m_K2_s": {"300 K": 11, "600 K": 16, "900 K": 18}, "doping_at_that_power_factor_per_cm3": {"300 K": 5e+20, "600 K": 7e+20, "900 K": 1e+21}, "seebeck_coefficient_at_that_power_factor_microvolt_per_K": {"300 K": 168, "600 K": 187, "900 K": 196}, "gap_of_these_bands_eV": 3.25}, "ground_state": {"method": "r²SCAN", "program": "dft", "energy_above_hull_meV_per_atom": 0, "magnetic_order": "none"}, "notes_on_the_results": {"notes": ["The bands have a gap of 3.25 eV, against a gap of 3.57 eV without spin–orbit coupling.", "The sums count the calculated bands' states within 1.2 eV of the band edges, with BoltzTraP2's limit on the Fermi function's argument (fd._FD_XMAX) set to 60. For the second set, our script finds the mean squared velocity at each energy in bins of 0.005 meV, on up to eight randomly shifted k-meshes.", "BoltzTraP2 interpolated the bands from 99 k-points that symmetry leaves distinct, and misses further points near the edges by about 2 meV. The crystal's lattice planes lie up to 20.1 Å apart, so each k-point near a band edge was put on a line of 16 across the zone, at right angles to those planes. As a check, the sums were repeated with lines of half as many, and with a Fourier series that is smoother from one line to the next, each time with other random shifts. That changes the given tables of Seebeck coefficients and conductivities by 5% or less, with a coefficient's size taken as at least 86 μV/K and at most 500. Any that it changes by over 5%, or doesn't give, is null, as is an axis's coefficient wherever its conductivity is. So is any mass or power factor that rests on one, or itself changes by over 10%, or whose best doping isn't settled.", "The highest power factor is sought among the dopings of 10¹⁷ to 10²¹ per cm³ that give the coefficient the carriers' own sign, and leave the Fermi level within 0.5 eV of the gap. At 900 K it is still rising at one of those limits.", "The remaining notes are on the crystal's structure and ground state.", "The ground state's band edges weren't searched for again with spin–orbit coupling, so its gap with that may be too wide.", "Without spin–orbit coupling, a wide gap in r²SCAN of an oxide of Bi is typically within about 10% of the measured edge of absorption."]}, "run_times": {"this_property": ["r²SCAN+SOC single point with band energies, 2 runs (54 atoms, 32 k-points): 2.1 min (bands at 14 k-points) and 3.3 min (bands at 38 k-points) on 16 vCPUs (AMD EPYC).", "r²SCAN+SOC single point with band energies (54 atoms, 32 k-points, bands at 77 k-points): 8.1 min on 16 vCPUs (Intel Xeon).", "BoltzTraP2, band interpolation and Boltzmann transport, 3 runs (54 atoms, 70 bands): from 33 s (55 irreducible k-points) to 72 s (99 irreducible k-points) on 4 vCPUs (AMD EPYC), summing to 2.6 min.", "Together these used 3.8 vCPU-hours."]}}